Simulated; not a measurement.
{"formula": "Zr2Pt2InSb", "space_group": "I-42d", "property": "spin–orbit splittings at the band edges", "method": {"name": "r²SCAN with spin–orbit coupling", "program": "dft", "known_error": "In our tests on 11 semiconductors with no atom heavier than tellurium, r²SCAN's split-off energies were typically 5% under the measured ones (in Carrier and Wei, arXiv:cond-mat/0403409), while its gaps are usually too narrow, and its spin splittings have had only one test against measurement (Sakano et al., arXiv:1205.3005)."}, "notes": ["The bands, and so the gap, were made self-consistent with spin–orbit coupling, with no atom moved.", "Coordinates of k are in the reciprocal axes of the conventional cell.", "The remaining notes are on the crystal's structure and ground state.", "In an intermetallic compound, boride, carbide or silicide of a transition metal, the gap in r²SCAN can be too wide as well as too narrow.", "With spin–orbit coupling a gap in r²SCAN is usually too narrow, so it needn't be nearer the real one than the gap without."], "caution": "Some of these results are doubtful; see the notes after them.", "structure": {"cell": {"a": 6.374, "c": 12.792}, "sites": [["Zr", "8c", 0, 0, 0.2454], ["Pt", "8d", 0.2548, 0.25, 0.125], ["In", "4a", 0, 0, 0], ["Sb", "4b", 0, 0, 0.5]], "relaxed_in": "r²SCAN", "starting_structure": "a calculated one from the Open Quantum Materials Database"}, "values": {"r²SCAN_gap_without_the_coupling_eV": 1.09, "r²SCAN_gap_with_the_coupling_eV": 0.97, "valence_top_at": "Γ", "conduction_bottom_at": "near k = (0.04, 0.02, 0)", "valence_spin_splitting_meV": 0, "valence_spin_splitting_coefficient_α_eV_Å": "under 0.05", "conduction_spin_splitting_meV": 31, "conduction_spin_splitting_coefficient_α_eV_Å": 0.34}, "ground_state": {"method": "r²SCAN", "program": "dft", "energy_above_hull_meV_per_atom": 0, "magnetic_order": "none"}, "notes_on_the_results": {"notes": ["Without the coupling, the valence edge at Γ has three levels within 34 meV. With it, the second pair of levels there lies 11 meV lower than the first, and the third 357 meV lower. The closest fit to one threefold level has a split-off energy of 350 meV. That doesn't count as a value, since without the coupling another level lies only 274 meV beyond them, and may be among those pairs.", "Without the coupling, the conduction edge isn't a threefold level that lies clear of the other bands, so it gets no split-off energy.", "Spins at the valence edge: the band's two branches lie within 1 meV of each other. Near Γ they have no splitting that is linear in k, or one with a coefficient under 0.05 eV Å. The fit gives about 0.021, which is too small to be resolved here.", "Spins at the conduction edge: the band's two branches lie 31 meV apart. The edge lies 0.046 Å⁻¹ from Γ, where time reversal makes them meet, and 5.6 meV lower than the band there. Near Γ they part by 2αk, with a linear coefficient α of 0.34 eV Å across [0 0 1] and next to nothing along it. The spins turn the opposite way to k as k goes round the point, in Dresselhaus's pattern. Their component along any one axis makes up at most 50% of their squared length, with each direction of k weighted by its splitting squared. Rashba's pattern makes up 0% of the spins' squared length, with the same weights."]}, "run_times": {"this_property": ["r²SCAN+SOC single point with band energies (12 atoms, 32 k-points, with a search for the band edges over many further k-points): 45 s on 16 vCPUs (AMD EPYC)."]}}